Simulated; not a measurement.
{"formula": "RuSbAs", "space_group": "Pmn2_1", "property": "infrared spectrum", "method": {"name": "r²SCAN, from the harmonic vibrations at Γ and the Born charges", "program": "dft", "known_error": "In our tests of r²SCAN on 200 measured infrared and Raman lines of 41 crystals, half of the frequencies were within 1.6% and nine in ten within 7%, soft ones worst, but no intensity was compared with a measurement."}, "notes": ["By symmetry, the optical modes are 3A2, seen in Raman spectra alone; and 5A1 + 2B1 + 5B2, seen in both Raman and infrared spectra.", "Only a few kinds of bond are examined in naming a mode's motion, so it may also stretch others.", "The lines are at their harmonic, transverse frequencies. Stability away from Γ wasn't calculated. Intensities are areas, averaged over directions and for a mole of the formula as it's written. A relative one has the largest as 100, and is null where symmetry forbids the line. Brackets give the direction of the field that is absorbed. Only the main shares of the kinetic energy are given.", "The values leave out spin–orbit coupling."], "caution": "The crystal's structure or ground state is in some doubt; see the notes after the results.", "structure": {"cell": {"a": 3.117, "b": 5.703, "c": 6.463}, "sites": [["Ru", "2a", 0, 0.2298, 0], ["Sb", "2a", 0, 0.4205, 0.369], ["As", "2a", 0, 0.066, 0.6432]], "relaxed_in": "r²SCAN", "starting_structure": "a calculated one from the Open Quantum Materials Database"}, "values": {"infrared_active_lines": 12, "strongest_line_cm-1": 197, "its_intensity_km_per_mol": 635, "total_intensity_km_per_mol": 1725, "highest_polar_longitudinal_frequency_cm-1": 298, "lines": [{"frequency_cm-1": 99, "symmetry": "A2", "relative_intensity": null, "raman_active": true, "kinetic_energy": "Sb 96%"}, {"frequency_cm-1": 126, "symmetry": "B1 (∥ a)", "relative_intensity": 10, "raman_active": true, "kinetic_energy": "Sb 56%, As 33%"}, {"frequency_cm-1": 127, "symmetry": "A1 (∥ c)", "relative_intensity": 8, "raman_active": true, "kinetic_energy": "Sb 64%, As 21%"}, {"frequency_cm-1": 139, "symmetry": "A2", "relative_intensity": null, "raman_active": true, "kinetic_energy": "As 83%"}, {"frequency_cm-1": 147, "symmetry": "B2 (∥ b)", "relative_intensity": 10, "raman_active": true, "kinetic_energy": "Sb 63%, As 21%, Ru 16%"}, {"frequency_cm-1": 180, "symmetry": "A2", "relative_intensity": null, "raman_active": true, "kinetic_energy": "Ru 84%, As 15%", "motion": "stretches Ru–As"}, {"frequency_cm-1": 195, "symmetry": "A1 (∥ c)", "relative_intensity": 15, "raman_active": true, "kinetic_energy": "Ru 58%, Sb 38%", "motion": "stretches Ru–Sb"}, {"frequency_cm-1": 197, "symmetry": "B1 (∥ a)", "relative_intensity": 100, "raman_active": true, "kinetic_energy": "Ru 55%, As 42%", "motion": "stretches Ru–As"}, {"frequency_cm-1": 202, "symmetry": "B2 (∥ b)", "relative_intensity": 3, "raman_active": true, "kinetic_energy": "Ru 90%", "motion": "stretches Ru–As and Ru–Sb"}, {"frequency_cm-1": 208, "symmetry": "A1 (∥ c)", "relative_intensity": 0, "raman_active": true, "kinetic_energy": "Sb 35%, Ru 33%, As 32%", "motion": "stretches Ru–Sb"}, {"frequency_cm-1": 217, "symmetry": "A1 (∥ c)", "relative_intensity": 9, "raman_active": true, "kinetic_energy": "As 74%, Sb 19%"}, {"frequency_cm-1": 226, "symmetry": "B2 (∥ b)", "relative_intensity": 31, "raman_active": true, "kinetic_energy": "Sb 56%, Ru 30%", "motion": "stretches Ru–Sb"}, {"frequency_cm-1": 240, "symmetry": "B2 (∥ b)", "relative_intensity": 17, "raman_active": true, "kinetic_energy": "As 57%, Sb 32%"}, {"frequency_cm-1": 268, "symmetry": "A1 (∥ c)", "relative_intensity": 38, "raman_active": true, "kinetic_energy": "Ru 53%, As 44%", "motion": "stretches Ru–As"}, {"frequency_cm-1": 273, "symmetry": "B2 (∥ b)", "relative_intensity": 31, "raman_active": true, "kinetic_energy": "As 76%, Ru 18%", "motion": "stretches Ru–As"}]}, "ground_state": {"method": "r²SCAN", "program": "dft", "energy_above_hull_meV_per_atom": 23, "magnetic_order": "none"}, "notes_on_the_results": {"notes": ["The Born charges, as means over directions and each element's atoms, are −6.18 for Ru, 3.25 for Sb and 2.93 for As.", "The remaining notes are on the crystal's structure and ground state.", "In r²SCAN, a gap as narrow as this crystal's is often half the real one, or less."]}, "run_times": {"this_property": ["r²SCAN DFPT Γ-point phonons, permittivity and Born charges with their ground state (6 atoms, 200 k-points, further k-points of its own for the field's response): 94 s on 16 vCPUs (Intel Xeon)."]}}